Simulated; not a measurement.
{"material": "amorphous SiO₂/largely crystalline HfO₂ with an oxide layer of 50% Na and 50% Nb", "family": "dipole layers between amorphous silica and largely crystalline hafnia", "design": {"dopant": "Na", "codopant": "Nb", "share": 50}, "added_cations_1e14_per_cm2": {"Na": 3.63, "Nb": 3.63}, "method": "Learned potentials made this structure. NEP89 quenched the two films, and PET-MAD relaxed them, and then, with every mass set to 25 u, melted the middle of the stack at 5000 K, held it at 3200 K for 4.5 ps, cooled it to 1400 K in 9 ps and then to 100 K, and relaxed it. r²SCAN at 500 eV (PAW, Γ point, dipole correction) then relaxed it for up to 12 steps, towards 0.12 eV/Å. Atoms tagged 0 stayed where the potentials put them, and those tagged 2 moved as one body. The undoped stacks' and crystalline oxides' values were calculated beforehand in the DFT code, with the same PAW files. A threshold shift is the vacuum step of a blank, which is the same stack with a layer of HfO₂, less this stack's.", "check_against_measurements": "This method missed its check: for six elements, differences between mean shifts were 0.32 V off, where 0.25 was allowed and predicting no change gives 0.44. That supports a large change's direction, and not its size. The other quantities are unchecked. No measured shift was compared for Na. No measured shift was compared for Nb.", "limits": "There is no silicon channel, gate metal or fixed charge, and the layer was put at the interface by hand. The potentials have no explicit long-range electrostatics. PET-MAD's energies favour large dipoles more than r²SCAN's do, so it probably exaggerates differences between layers. The slab's free faces can set its gap. The melt's height is fixed by an assumed volume for each oxide, which the added thickness mostly repeats.", "note": "This is one small glass. Its step scatters from glass to glass by 0.6 to 1.2 V, depending on the layer, so only the mean of many is a prediction. A state's shares are as the DFT code divides it among the atoms, and another division would give other shares.", "zero_of_the_shifts": "The blank only adds HfO₂ to HfO₂, which should shift nothing, yet its vacuum step lies 0.26 ± 0.05 V from that of the stack with no layer, for an unknown cause. So the zero of these shifts is unsure by about that much, and those from the blank were mostly more negative than the measured ones.", "threshold_shift_of_all_cells_V": {"mean": -1.181, "standard_error": 0.086, "cells": 126, "mean_from_the_stack_with_no_layer": -0.92}, "r2SCAN": {"vacuum_step_hafnia_less_silica_eV": 0.722, "slab_gap_eV": 3.373, "highest_filled_state_shares": {"O": 0.95, "Si": 0.0, "Hf": 0.04, "Nb": 0.01, "Na": 0.0}, "lowest_empty_state_shares": {"O": 0.68, "Si": 0.29, "Hf": 0.0, "Nb": 0.0, "Na": 0.03}, "threshold_shift_V": -2.144, "largest_force_left_eV_per_angstrom": 0.118, "dopants": {"Na": {"effective_coordination_number": 3.87, "oxygen_bond_angstrom": 2.319, "share_of_its_oxygens_on_Si": 0.53, "share_of_its_oxygens_on_Hf": 0.33}, "Nb": {"effective_coordination_number": 5.0, "oxygen_bond_angstrom": 1.939, "share_of_its_oxygens_on_Si": 0.16, "share_of_its_oxygens_on_Hf": 0.74}}, "Si_O_Si_bridges": 45, "oxygens_on_one_Si": 6, "O_O_bonds": 0}, "structure_from_the_learned_potentials": {"cell_angstrom": [10.5, 10.5, 29.0], "elements": "O O Si O O O O O O Si Si O Si Si Si O O O Si O O O Si O O O Si Si O O Si O O O Si O Si O O Si O O O O O Si O Si O Si Si O O Si Si Si O O O O O Si O O O O Si Si O O O O Hf Hf O Hf O O Hf O Hf O O Hf Hf O Hf O Hf O O O O O O Hf O O O O O Hf O Hf O O Hf Hf O O Hf O O O O O O O O O Hf O O O O Hf O O Hf Hf Hf O O Hf O Hf Hf O O O O O Hf O O O O Nb O O Na Nb O Na O Nb O Na O Na O Nb O O", "tags": "10000100011111010100010000011110100100011101110110011100100100010010101011121212111122212122221111112211112121212221212212112212111122222222112211111111111111111111", "positions_angstrom": [[5.233, 4.315, 10.15], [2.27, 1.735, 8.4], [4.449, 5.534, 6.202], [8.019, 7.15, 5.21], [8.524, 3.012, 6.434], [8.386, 5.052, 10.44], [5.318, 6.712, 5.462], [0.569, 9.319, 8.65], [6.514, 10.289, 7.7], [2.99, 0.818, 9.53], [2.617, 8.516, 11.767], [5.754, 8.813, 9.706], [9.726, 1.662, 13.913], [1.906, 0.841, 12.36], [6.81, 8.898, 8.518], [8.492, 1.126, 12.934], [5.598, 1.404, 5.837], [8.319, 9.058, 9.136], [6.651, 0.181, 6.102], [6.735, 7.722, 7.408], [9.37, 0.597, 7.853], [4.605, 2.913, 14.658], [8.494, 4.187, 7.547], [1.124, 5.967, 8.325], [9.398, 8.479, 6.901], [2.342, 7.92, 7.179], [1.857, 1.486, 6.812], [9.014, 3.548, 10.192], [4.569, 0.848, 10.039], [2.78, 5.226, 10.32], [7.282, 1.484, 11.939], [7.057, 4.287, 8.247], [3.789, 3.668, 12.202], [2.818, 5.676, 6.108], [5.484, 4.293, 8.592], [9.179, 3.138, 14.359], [4.62, 2.615, 6.335], [8.17, 0.663, 5.665], [8.886, 5.684, 7.131], [5.246, 9.985, 10.74], [2.045, 1.173, 10.768], [4.124, 9.248, 11.621], [1.88, 10.378, 6.58], [6.307, 7.941, 13.275], [7.946, 2.329, 10.609], [1.618, 6.287, 9.924], [4.791, 5.529, 7.798], [9.635, 5.366, 11.582], [6.646, 0.107, 11.294], [1.972, 9.331, 7.814], [1.638, 6.504, 6.859], [10.127, 3.738, 11.367], [0.625, 1.542, 13.048], [4.106, 4.914, 11.23], [9.27, 1.555, 6.53], [6.573, 7.714, 5.788], [2.216, 7.775, 10.352], [0.367, 1.914, 6.253], [4.869, 4.063, 5.602], [5.966, 2.204, 12.545], [4.868, 2.918, 7.936], [9.285, 6.987, 6.248], [3.149, 9.836, 8.806], [4.794, 6.137, 11.966], [9.59, 3.572, 8.575], [6.321, 9.27, 5.315], [4.433, 2.5, 13.133], [9.541, 9.507, 8.157], [3.343, 1.265, 13.024], [3.066, 2.214, 6.015], [0.296, 6.2, 10.814], [0.346, 6.641, 5.857], [4.819, 4.456, 19.516], [8.442, 4.382, 19.641], [10.273, 0.361, 20.211], [3.207, 0.584, 22.253], [7.221, 0.29, 20.093], [8.456, 9.676, 21.774], [4.423, 9.404, 19.663], [6.705, 7.271, 23.788], [4.792, 4.373, 15.995], [6.612, 5.543, 20.083], [10.253, 5.588, 20.179], [10.162, 1.317, 17.24], [10.206, 5.832, 22.264], [3.202, 4.457, 23.738], [8.46, 3.167, 23.361], [1.319, 6.843, 17.398], [4.958, 8.418, 23.358], [6.212, 0.548, 16.84], [1.458, 6.948, 21.972], [4.955, 1.702, 21.967], [4.957, 6.95, 21.97], [3.204, 9.708, 23.721], [6.849, 7.898, 16.359], [8.783, 9.434, 19.708], [3.621, 10.113, 17.673], [7.834, 7.842, 19.235], [8.602, 0.214, 18.087], [5.203, 0.846, 19.188], [10.205, 7.27, 23.787], [3.207, 5.831, 22.264], [3.02, 0.378, 20.162], [1.219, 3.313, 19.905], [8.314, 5.249, 17.838], [1.466, 1.751, 18.5], [6.706, 5.834, 22.261], [3.527, 1.612, 18.389], [10.21, 2.017, 23.781], [3.318, 3.02, 19.906], [8.457, 8.421, 23.359], [6.789, 3.079, 19.307], [8.462, 4.426, 21.781], [1.461, 1.701, 21.962], [1.452, 9.673, 21.774], [4.542, 3.122, 17.629], [6.709, 9.713, 23.73], [0.099, 8.297, 19.642], [4.962, 9.674, 21.775], [10.211, 4.46, 23.738], [1.328, 9.92, 19.371], [3.207, 2.014, 23.788], [5.354, 8.268, 18.377], [0.646, 10.07, 17.518], [4.952, 4.424, 21.782], [4.956, 3.167, 23.362], [2.652, 4.695, 15.85], [6.707, 4.46, 23.732], [1.426, 6.682, 19.401], [5.366, 9.27, 16.584], [6.842, 6.74, 17.982], [3.266, 5.75, 20.141], [8.455, 6.95, 21.97], [10.208, 0.582, 22.254], [6.706, 2.02, 23.784], [1.457, 8.417, 23.359], [6.706, 0.585, 22.256], [3.209, 7.268, 23.79], [10.206, 9.711, 23.729], [8.458, 1.701, 21.968], [9.798, 2.937, 19.541], [1.509, 4.668, 18.529], [1.459, 3.166, 23.36], [1.457, 4.422, 21.779], [1.661, 9.724, 12.303], [9.923, 5.516, 15.678], [9.977, 0.863, 15.293], [6.976, 1.332, 18.422], [4.212, 8.774, 15.063], [2.718, 8.339, 19.606], [2.006, 8.807, 16.176], [1.065, 5.059, 16.64], [9.009, 6.04, 12.823], [8.2, 7.171, 14.555], [5.167, 5.535, 17.804], [4.66, 7.402, 13.699], [2.782, 7.505, 12.982], [6.489, 1.618, 9.038], [8.268, 2.481, 17.117], [7.004, 6.473, 11.678], [6.895, 4.482, 15.673], [8.658, 4.031, 15.986], [0.122, 3.33, 16.718], [4.799, 6.017, 14.862]]}, "structure_after_r2SCAN": {"cell_angstrom": [10.5, 10.5, 29.0], "elements": "O O Si O O O O O O Si Si O Si Si Si O O O Si O O O Si O O O Si Si O O Si O O O Si O Si O O Si O O O O O Si O Si O Si Si O O Si Si Si O O O O O Si O O O O Si Si O O O O Hf Hf O Hf O O Hf O Hf O O Hf Hf O Hf O Hf O O O O O O Hf O O O O O Hf O Hf O O Hf Hf O O Hf O O O O O O O O O Hf O O O O Hf O O Hf Hf Hf O O Hf O Hf Hf O O O O O Hf O O O O Nb O O Na Nb O Na O Nb O Na O Na O Nb O O", "tags": "10000100011111010100010000011110100100011101110110011100100100010010101011121212111122212122221111112211112121212221212212112212111122222222112211111111111111111111", "positions_angstrom": [[5.244, 4.223, 10.14], [2.27, 1.735, 8.4], [4.449, 5.534, 6.202], [8.019, 7.15, 5.21], [8.524, 3.012, 6.434], [8.426, 4.959, 10.474], [5.318, 6.712, 5.462], [0.569, 9.319, 8.65], [6.514, 10.289, 7.7], [2.991, 0.806, 9.532], [2.683, 8.409, 11.777], [5.716, 8.783, 9.656], [9.786, 1.473, 13.901], [1.956, 0.736, 12.343], [6.81, 8.898, 8.518], [8.556, 0.93, 12.89], [5.598, 1.404, 5.837], [8.319, 9.052, 9.128], [6.651, 0.181, 6.102], [6.735, 7.722, 7.408], [9.37, 0.597, 7.853], [4.742, 2.697, 14.615], [8.494, 4.187, 7.547], [1.124, 5.967, 8.325], [9.398, 8.479, 6.901], [2.342, 7.92, 7.179], [1.857, 1.486, 6.812], [9.07, 3.472, 10.194], [4.563, 0.81, 10.059], [2.78, 5.118, 10.305], [7.362, 1.365, 11.914], [7.057, 4.287, 8.247], [3.848, 3.574, 12.205], [2.818, 5.676, 6.108], [5.484, 4.293, 8.592], [9.25, 2.958, 14.257], [4.62, 2.615, 6.335], [8.17, 0.663, 5.665], [8.886, 5.684, 7.131], [5.254, 9.932, 10.732], [2.026, 1.116, 10.755], [4.17, 9.169, 11.622], [1.88, 10.378, 6.58], [6.392, 7.847, 13.17], [8.034, 2.232, 10.593], [1.654, 6.226, 9.926], [4.791, 5.529, 7.798], [9.713, 5.273, 11.581], [6.686, 0.029, 11.219], [1.972, 9.331, 7.814], [1.638, 6.504, 6.859], [10.227, 3.669, 11.317], [0.685, 1.426, 13.03], [4.115, 4.815, 11.215], [9.27, 1.555, 6.53], [6.573, 7.714, 5.788], [2.279, 7.699, 10.336], [0.367, 1.914, 6.253], [4.869, 4.063, 5.602], [6.039, 2.117, 12.459], [4.868, 2.918, 7.936], [9.285, 6.987, 6.248], [3.149, 9.836, 8.806], [4.819, 6.068, 11.864], [9.59, 3.572, 8.575], [6.321, 9.27, 5.315], [4.515, 2.377, 13.089], [9.541, 9.507, 8.157], [3.418, 1.149, 12.951], [3.066, 2.214, 6.015], [0.323, 6.155, 10.799], [0.346, 6.641, 5.857], [5.038, 4.122, 19.409], [8.662, 4.02, 19.521], [10.506, 0.011, 20.075], [3.446, 0.191, 22.128], [7.37, -0.147, 19.964], [8.696, 9.282, 21.649], [4.677, 9.12, 19.551], [6.944, 6.877, 23.662], [4.941, 4.187, 15.931], [6.846, 5.197, 19.956], [10.549, 5.127, 20.038], [10.35, 1.108, 17.236], [10.445, 5.438, 22.139], [3.442, 4.064, 23.613], [8.699, 2.774, 23.235], [1.516, 6.585, 17.267], [5.197, 8.025, 23.233], [6.43, 0.253, 16.706], [1.697, 6.554, 21.847], [5.194, 1.309, 21.842], [5.196, 6.556, 21.844], [3.443, 9.315, 23.596], [7.02, 7.599, 16.228], [9.008, 9.099, 19.59], [3.85, 9.813, 17.563], [8.116, 7.495, 19.061], [8.804, -0.064, 18.006], [5.407, 0.576, 19.062], [10.444, 6.876, 23.662], [3.446, 5.438, 22.139], [3.236, 0.051, 20.027], [1.424, 3.086, 19.734], [8.54, 4.948, 17.75], [1.69, 1.504, 18.348], [6.945, 5.441, 22.136], [3.723, 1.33, 18.269], [10.449, 1.624, 23.656], [3.512, 2.704, 19.785], [8.696, 8.028, 23.234], [7.008, 2.732, 19.227], [8.701, 4.033, 21.656], [1.7, 1.308, 21.837], [1.691, 9.28, 21.649], [4.748, 2.854, 17.52], [6.948, 9.32, 23.605], [0.342, 7.942, 19.521], [5.201, 9.281, 21.65], [10.45, 4.066, 23.613], [1.56, 9.571, 19.243], [3.446, 1.621, 23.662], [5.615, 7.986, 18.279], [0.838, 9.82, 17.41], [5.191, 4.03, 21.656], [5.195, 2.774, 23.237], [2.833, 4.506, 15.66], [6.946, 4.067, 23.607], [1.689, 6.373, 19.268], [5.558, 8.994, 16.498], [7.046, 6.44, 17.85], [3.486, 5.391, 20.023], [8.694, 6.557, 21.845], [10.448, 0.189, 22.129], [6.946, 1.627, 23.658], [1.696, 8.024, 23.234], [6.946, 0.191, 22.13], [3.448, 6.874, 23.665], [10.445, 9.318, 23.604], [8.697, 1.308, 21.842], [10.017, 2.567, 19.272], [1.779, 4.392, 18.327], [1.698, 2.773, 23.235], [1.696, 4.029, 21.654], [1.72, 9.622, 12.272], [10.076, 5.293, 15.579], [10.056, 0.658, 15.253], [7.171, 1.007, 18.313], [4.329, 8.541, 15.013], [2.982, 8.006, 19.449], [2.162, 8.577, 16.058], [1.24, 4.83, 16.476], [9.098, 5.917, 12.838], [8.405, 7.149, 14.497], [5.326, 5.282, 17.722], [4.778, 7.242, 13.636], [2.846, 7.38, 12.968], [6.445, 1.627, 9.115], [8.424, 2.23, 17.024], [7.069, 6.266, 11.753], [7.037, 4.291, 15.645], [8.8, 3.812, 15.935], [0.294, 3.103, 16.588], [5.008, 5.785, 14.692]]}, "run_times": ["melt and quench of 2 cells with the learned potential PET-MAD, 64 runs (164 atoms): 2,143 to 8,063 s each on 4 vCPUs (AMD EPYC, Intel Xeon).", "r²SCAN relaxation, 127 runs (164 atoms): 98 to 1,112 s each on 16 vCPUs (AMD EPYC, Intel Xeon).", "HSE06 single point, 3 runs (164 atoms): 463 to 929 s each on 16 vCPUs (AMD EPYC, Intel Xeon)."]}